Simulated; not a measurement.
{"series": "A free film of a compound in the phase tetragonal (P4₂/nmc) with (001) faces, 8 layers of cations thick, with its lattice free, bare", "what_changes": "the compound", "about": "These values are gathered from the members' own records, and the series may have further members that aren't given here. A pair of members is compared in the methods that have both. The methods disagree on it if two put it in opposite orders, each by more than any stated margin, and it's otherwise too close to tell if one is within that margin. Signs are counted likewise. A percentage is null where the mean size is within the margin. Agreement between methods doesn't show that they're right.", "quantities": [{"quantity": "the film's energy over the compound's usual crystal, in meV per cation", "methods_and_checks": ["Single points, in VASP unless another code is named, on r²SCAN+rVV10 structures that the learned potential PET-MAD searched, at 0 K with static nuclei. One-shot HSE06 is HSE06's energy and levels on r²SCAN+rVV10's orbitals, without self-consistency. r²SCAN+rVV10's bare surface energies, as means over Wulff shapes, against 17 measured on oxides, nearly all by calorimetry on powders: 28% off on average (our mark is 25%), and 7 are too large in size; the changes between them are 79% off (mark 50%), and 37 of 49 go the right way. This missed our marks. The measurements disagree too: monoclinic ZrO2 has 3.45 J/m² by its heat of solution (Radha et al., 2009), and 1.93 by that of adsorbing water (Drazin and Castro, 2015). r²SCAN+rVV10's shifts of the outer atoms, against 18 from diffraction on TiO2, Al2O3, MgO and ZnO: 64% off on average (our mark is 40%), and 12 are too large in size; 16 of 18 have the right sign. This missed our marks. A search with twice the effort, from another seed, found a lower form, by over 0.02 J/m², in 0 of 40 bare films that keep their phase. The largest gain was 0.00 J/m², or 0% of their mean surface energy. The records give the forms so found, but a film with no such start may have missed as much."], "members": [{"member": "HfO2", "note": "It has left its phase, as it was cut, and its middle fits the polar orthorhombic (Pmn2₁) crystal. The levels' k-mesh misses the film's lowest empty level, so its electron affinity and gap aren't given.", "r²SCAN+rVV10": 366.7, "r²SCAN": 329.0, "PBEsol": 308.5, "LDA": 343.9, "one-shot HSE06": 308.0, "HSE06": 307.1}, {"member": "ZrO2", "note": "It has left its phase, as it was cut. The levels' k-mesh misses the film's lowest empty level, so its electron affinity and gap aren't given.", "r²SCAN+rVV10": 323.8, "r²SCAN": 287.8, "PBEsol": 274.4, "LDA": 312.1, "one-shot HSE06": 273.6, "HSE06": 273.5}, {"member": "Hf0.5Zr0.5O2", "note": "It has left its phase, as it was cut. The levels' k-mesh misses the film's lowest empty level, so its electron affinity and gap aren't given.", "r²SCAN+rVV10": 340.5, "r²SCAN": 303.7, "PBEsol": 287.4, "LDA": 323.7, "one-shot HSE06": 286.4, "HSE06": 285.9}], "agreement": {"margin": 3.0, "all methods": {"on_each_member's_sign": {"agree": 3, "disagree": 0}, "on_each_pair's_order": {"agree": 3, "disagree": 0}}, "r²SCAN against r²SCAN+rVV10": {"on_each_member's_sign": {"agree": 3, "disagree": 0}, "on_each_pair's_order": {"agree": 3, "disagree": 0}, "mean_difference": -36.8, "mean_absolute_difference_as_percent_of_the_mean_size": 10.7, "mean_absolute_difference_in_changes_between_members_as_percent_of_their_mean_size": 4.0}, "PBEsol against r²SCAN+rVV10": {"on_each_member's_sign": {"agree": 3, "disagree": 0}, "on_each_pair's_order": {"agree": 3, "disagree": 0}, "mean_difference": -53.6, "mean_absolute_difference_as_percent_of_the_mean_size": 15.6, "mean_absolute_difference_in_changes_between_members_as_percent_of_their_mean_size": 20.5}, "LDA against r²SCAN+rVV10": {"on_each_member's_sign": {"agree": 3, "disagree": 0}, "on_each_pair's_order": {"agree": 3, "disagree": 0}, "mean_difference": -17.1, "mean_absolute_difference_as_percent_of_the_mean_size": 5.0, "mean_absolute_difference_in_changes_between_members_as_percent_of_their_mean_size": 25.9}, "one-shot HSE06 against r²SCAN+rVV10": {"on_each_member's_sign": {"agree": 3, "disagree": 0}, "on_each_pair's_order": {"agree": 3, "disagree": 0}, "mean_difference": -54.3, "mean_absolute_difference_as_percent_of_the_mean_size": 15.8, "mean_absolute_difference_in_changes_between_members_as_percent_of_their_mean_size": 19.8}, "HSE06 against r²SCAN+rVV10": {"on_each_member's_sign": {"agree": 3, "disagree": 0}, "on_each_pair's_order": {"agree": 3, "disagree": 0}, "mean_difference": -54.8, "mean_absolute_difference_as_percent_of_the_mean_size": 16.0, "mean_absolute_difference_in_changes_between_members_as_percent_of_their_mean_size": 21.7}}}, {"quantity": "the mean strain of the free lattice, in per cent", "methods_and_checks": ["Single points, in VASP unless another code is named, on r²SCAN+rVV10 structures that the learned potential PET-MAD searched, at 0 K with static nuclei. One-shot HSE06 is HSE06's energy and levels on r²SCAN+rVV10's orbitals, without self-consistency. It hasn't been checked against measurements. A search with twice the effort, from another seed, found a lower form, by over 0.02 J/m², in 0 of 40 bare films that keep their phase. The largest gain was 0.00 J/m², or 0% of their mean surface energy. The records give the forms so found, but a film with no such start may have missed as much."], "members": [{"member": "HfO2", "note": "It has left its phase, as it was cut, and its middle fits the polar orthorhombic (Pmn2₁) crystal. The levels' k-mesh misses the film's lowest empty level, so its electron affinity and gap aren't given.", "r²SCAN+rVV10": 0.61}, {"member": "ZrO2", "note": "It has left its phase, as it was cut. The levels' k-mesh misses the film's lowest empty level, so its electron affinity and gap aren't given.", "r²SCAN+rVV10": 0.54}, {"member": "Hf0.5Zr0.5O2", "note": "It has left its phase, as it was cut. The levels' k-mesh misses the film's lowest empty level, so its electron affinity and gap aren't given.", "r²SCAN+rVV10": 0.63}]}]}